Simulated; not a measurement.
{"property": "capture of carriers at a defect's level", "host": "wurtzite AlN", "formula": "AlN", "space_group": "P6_3mc", "defect": "an interstitial H next to an interstitial H", "symbol": "H_i–H_i", "level": "(+1/0)", "method": "Every value is calculated by DFT, and not measured, in our plane-wave PAW DFT code. Each is under its method's name: the screened hybrid HSE06; DD-r²SCAN, which is r²SCAN with a share of 1/ε∞ = 0.236 of unscreened exact exchange; the middle-range hybrid HISS; or plain r²SCAN, whose gap is too narrow. The cell has 160 sites, on r²SCAN's lattice, with one mean-value k-point and smooth cutoffs centred on 480 eV (HSE06 and HISS) and 510 eV (DD-r²SCAN and r²SCAN). Each charge's start came from a search of many sites, shapes and spins in r²SCAN and HSE06, on an earlier build. HSE06 relaxed those starts. To find two states that a downhill path joins, one charge's structure is then given the other charge and relaxed. Each method relaxed both states at those spins, and followed each along the line through the minima, with closed shells kept unpolarised. Lower electronic states were searched for at both minima's structures, and not at the other points. The points take a looser SCF tolerance than the default, which moved a test's energy by under 0.2 meV. Where the carrier leaves its orbital on the defect, the difference of the two curves is extended as a straight line. Levels have Kumagai and Oba's correction (Phys. Rev. B 89, 195205), and count from that method's own band edges. The ions beyond the cell are added, as a second vibration that a point charge displaces, to the relaxation energies, Huang–Rhys factors, light, barriers and cross-sections. Cross-sections follow Alkauskas, Yan and Van de Walle (Phys. Rev. B 90, 075202), on each method's anharmonic curves. All take HSE06's electron–phonon coupling with the bands within 26 meV of the edge, uncorrected for the cell's charge, and a point charge's Sommerfeld factor at HSE06's harmonic mean mass. That analysis is by our own code. There is no spin–orbit coupling, dispersion term, vibrational entropy or narrowing of the gap by vibrations.", "lab_check": {"result": "This kind missed most of the marks that were set before it was compared with measurements. Only its levels passed. The figures are HSE06's, mostly for Si, Ge and GaN, and no gate oxide or silicon nitride was checked.", "levels": "Passed in HSE06 and DD-r²SCAN, and missed in the other two. 55 of 57 were found, and missed by 0.13 eV on average (10% of the gap), and by up to 0.67. DD-r²SCAN's missed by 0.13, HISS's by 0.18 and r²SCAN's by 0.28. Differences within a host missed by 0.14 eV, which is 90% of their mean size, though those over 0.2 eV had the right sign in 93% of pairs. The only three in oxides (Ga₂O₃ and ZnO) were all about 0.4 eV too shallow (34 to 71% of their depth). HSE06's gaps of GaN and AlN are 8% too narrow, and the other hybrids' 5 to 16% too wide. Oxides' gaps may be further off.", "relaxation_energies": "Missed. 20 were too large by 0.17 eV on average (53% of the measured mean), as an offset and not a factor, and the other hybrids' were larger still. In GaN about 0.07 eV of that comes from how the measured ones are defined. Changes within a host were good to 28%, and those over 0.1 eV had the right sign in 96% of pairs. Ten phonon energies were 37% too low, largely as they leave out the ions beyond the cell.", "light": "Missed. All 16 energies were too low, by 0.45 eV on average (17%; DD-r²SCAN's missed by 12% and HISS's by 11%) and by up to 1.3 in ZnO, though changes over 0.2 eV within a host all had the right sign. Ten widths in GaN were within 11% on average, but their order was unreliable.", "cross_sections": "Missed badly. 30 of 44 got a value. The 16 that release under three times their relaxation energy were off by a median factor of 10, and by up to 10⁵. The other 14 were off by a median factor of about 6,000, and by up to 10¹⁰ or more, nearly all too low, as were all 7 at attractive centres.", "barriers": "Missed. The cross-sections' own had a value for only 11, which missed by 0.02 eV on average, or as much as their size. Of the 16 classical barriers on the curves, 8 were under 0.1 eV, and the rest were 0.12 to 2.3 eV. So a high barrier or a small cross-section here doesn't show that the real capture is slow."}, "known_error": "A random sample, of 69 levels of 25 defects, was repeated in HSE06 in a cell about twice as large, at one k-point. In gaps over 2 eV the levels moved by 0.3% of the gap on average, the relaxation energies by 1.5% of their mean and the barriers by 5% of theirs. In narrower gaps those were 1.3%, 7% and 27%, the last mostly in a few cases. Cross-sections typically moved under twofold, but at worst by over 10⁵ (in Ge). By the later, fuller set of those repeats, about one in nine distances between the minima, and one in seven Huang–Rhys factors, moved by 10% or more. Searching 26 crossings in all coordinates changed their barriers by about 20% of their mean, and lowered 5 by over 0.1 eV. In a small cell, VASP's HSE06 repeated 172 sums of the two relaxation energies to 0.3% of their mean in the wider gaps, and to 0.5% in the narrower. In one more it ended in another electronic state, and was 55% higher. A barrier that rests on an extended curve is rough. Searching 61 defects again, with three times the random moves, found a lower state at 7 of their 183 stable charges (4%).", "definitions": "Q is the mass-weighted distance along the straight line from the higher charge's minimum (x = 0) to the lower's (x = 1). A charge's relaxation energy is its energy at the other's structure above its own minimum. Its phonon energy is from the cell's curvature along Q about that minimum, and its Huang–Rhys factor counts the phonons in its relaxation. A barrier on the curves is the least classical energy at which the two states meet, with the carrier at its band's edge. Tunnelling or a crossing off the line can make a real activation energy far lower, and a repulsive centre's field adds to it. Marcus's is (released − λ)²/4λ, for the mean relaxation energy λ, where the two are within twofold. A capture is inverted if it releases more than the final charge's relaxation energy. Light's energies are vertical ones, between the level and that band's edge. They're given where they lie in the gap and both charges keep the carrier on the defect, and don't show that it glows. A width is at half height, for a Gaussian. It takes one vibration along the line for all those in the cell, and so is narrower than they would give wherever soft and stiff ones both take part. A cross-section is for direct capture by many phonons alone, into one final structure, and is the coefficient over √(3kT/m), with the density-of-states mass. It leaves out capture through excited or hydrogen-like states, other vibrations, Auger capture and light, so a real one can be far larger. The carrier is taken to be in its band, though many oxides trap holes by themselves. A host's atom between the sites, with an empty site beside it, has sometimes just swung aside by about 1 Å, with its bonds whole. A small v is a vacancy.", "notes_with_values_in_HSE06_unless_they_name_another_method": ["Some of these results are doubtful; see the notes after them."], "band_gap_eV": {"HSE06": 5.59, "DD-r²SCAN": 6.65, "HISS": 6.62, "r²SCAN": 4.91}, "level_above_valence_band_eV": {"HSE06": 0.97, "DD-r²SCAN": 1.43, "HISS": 1.38, "r²SCAN": 0.39}, "distance_between_the_minima_u½Å": {"HSE06": 4.95, "DD-r²SCAN": 4.89, "HISS": 4.88, "r²SCAN": 4.93}, "longest_move_of_an_atom_Å": {"HSE06": 1.78, "DD-r²SCAN": 1.79, "HISS": 1.79, "r²SCAN": 1.78}, "part_of_each_relaxation_energy_from_ions_beyond_the_cell_eV": 0.2, "states": [{"charge": 1, "net_spin_μB": 1, "structure_in_HSE06": "One H lies between the sites, with 1 N at 1.08 Å. One H lies between the sites, with 1 N at 1.05 Å. Those two atoms are 3.75 Å apart. Of the host's other atoms, these have drawn apart: Al–N from 1.90 to 2.92 Å.", "relaxation_energy_eV": {"HSE06": 0.63, "DD-r²SCAN": 0.7, "HISS": 0.85, "r²SCAN": 0.39}, "phonon_energy_meV": {"HSE06": 48, "DD-r²SCAN": 49, "HISS": 50, "r²SCAN": 48}, "Huang_Rhys_factor": {"HSE06": 11.0, "DD-r²SCAN": 12.0, "HISS": 15.0, "r²SCAN": 5.9}}, {"charge": 0, "net_spin_μB": 0, "structure_in_HSE06": "One H lies between the sites, with 3 Al at 1.69 to 1.85 Å. One H lies between the sites, with 1 N at 1.03 Å. Those two atoms are 2.93 Å apart.", "relaxation_energy_eV": {"HSE06": 4.37, "DD-r²SCAN": 4.66, "HISS": 4.74, "r²SCAN": 4.39}, "phonon_energy_meV": {"HSE06": 88, "DD-r²SCAN": 90, "HISS": 91, "r²SCAN": 88}, "Huang_Rhys_factor": {"HSE06": 49.0, "DD-r²SCAN": 51.0, "HISS": 52.0, "r²SCAN": 49.0}}], "electron_capture": {"reaction": "H_i–H_i(+1) + e⁻ → H_i–H_i(0)", "centre": "attractive", "energy_released_eV": {"HSE06": 4.63, "DD-r²SCAN": 5.22, "HISS": 5.24, "r²SCAN": 4.52}, "barrier_on_the_curves_eV": {"HSE06": 0.07, "r²SCAN": 0.02}, "emitted_light_eV": {"HSE06": 0.26, "DD-r²SCAN": 0.56, "HISS": 0.5, "r²SCAN": 0.13}, "absorbed_light_that_frees_the_carrier_eV": {"HSE06": 5.25, "DD-r²SCAN": 5.92, "HISS": 6.09}, "doubts_on_the_cross_section": "A value over 1.4e-13 cm² passes what s-wave scattering allows at 300 K, so it only shows that the capture is very fast.", "direct_multiphonon_cross_section_at_300_K_cm²": {"HSE06": 3.8e-13, "DD-r²SCAN": 1.9e-14, "HISS": 3.9e-14, "r²SCAN": 8.8e-13}, "its_range_among_the_hybrids_in_decades": 1.3, "in_HSE06": {"coupling_eV_per_u½Å": 0.058, "coupling_taken_at": "H_i–H_i(0)", "Sommerfeld_factor_at_300_K": 11.0, "coefficient_at_300_K_cm³_per_s": 8e-06, "cross_section_cm²": {"150 K": 7.2e-13, "450 K": 2.7e-13}, "its_activation_energy_near_300_K_eV": -0.02}}, "hole_capture": {"reaction": "H_i–H_i(0) + h⁺ → H_i–H_i(+1)", "centre": "neutral", "energy_released_eV": {"HSE06": 0.97, "DD-r²SCAN": 1.43, "HISS": 1.38, "r²SCAN": 0.39}, "barrier_on_the_curves_eV": {"DD-r²SCAN": "not found, as the level stops moving", "HISS": "not found, as the level stops moving", "r²SCAN": 0.0}, "emitted_light_eV": {"HSE06": 0.34, "DD-r²SCAN": 0.73, "HISS": 0.53}, "its_width_at_0_K_eV": {"DD-r²SCAN": 0.39, "HISS": 0.39}, "absorbed_light_that_frees_the_carrier_eV": {"HSE06": 5.34, "DD-r²SCAN": 6.09, "HISS": 6.12, "r²SCAN": 4.78}, "doubts_on_the_cross_section": "A value over 2.7e-14 cm² passes what s-wave scattering allows at 300 K, so it only shows that the capture is very fast.", "direct_multiphonon_cross_section_at_300_K_cm²": {"HSE06": 2e-14, "r²SCAN": 9.8e-14}, "in_HSE06": {"coupling_eV_per_u½Å": 0.033, "coupling_taken_at": "H_i–H_i(+1)", "Sommerfeld_factor_at_300_K": 1.0, "coefficient_at_300_K_cm³_per_s": 1.8e-07, "cross_section_cm²": {"150 K": 2.7e-14, "450 K": 1.7e-14}, "its_activation_energy_near_300_K_eV": -0.01}}, "agreement_between_methods": {"the_level_lies": {"in the gap's lower half": "HSE06, DD-r²SCAN, HISS and r²SCAN"}, "the_lower_barrier_on_the_curves_is": {"the electron's": "HSE06", "neither, within 0.05 eV or both too high": "r²SCAN"}, "the_electron's_capture_is": {"inverted": "HSE06, DD-r²SCAN, HISS and r²SCAN"}, "the_hole's_capture_is": {"inverted": "HSE06, DD-r²SCAN and HISS", "not inverted": "r²SCAN"}, "range_of_λ_among_the_hybrids_as_percent_of_its_mean": 11}, "atoms_in_HSE06": {"orbital_that_takes_the_carrier": "By Löwdin's projections at x = 0.5 and one k-point, which can make like atoms differ, it has 38% on N2 (mostly p), 21% on H1 (mostly s) and 8% on Al1 (mostly p), and 2% on the half of the atoms that is furthest from the defect.", "bonds_and_near_distances_that_change_most_Å_from_+1_to_0": ["Al4–H1 3.196 → 1.691", "Al8–H1 3.332 → 1.848", "N2–H1 1.082 → 2.262", "Al1–N2 2.920 → 1.907", "N8–Al1 2.362 → 3.173", "Al1–H1 1.867 → 1.697"], "columns": "atom | place at x = 0, in Å from the defect's middle | move to x = 1, in Å | moments at x = 0 and 1, in μB | Bader charges likewise", "nearest_atoms": ["H1 | 0.00 -1.40 1.25 | 1.50 0.71 -0.65 | 0.10 0.00 | 0.01 -0.86", "H2 | 0.00 1.40 -1.25 | 0.08 -0.03 0.33 | 0.04 0.00 | 0.29 0.37", "N1 | 0.00 0.47 -0.76 | -0.10 -0.09 0.06 | 0.07 0.00 | -2.14 -2.12", "N2 | 0.00 -1.61 2.31 | -0.03 0.00 -0.33 | 0.16 0.00 | -2.07 -2.47", "Al1 | 0.00 -1.55 -0.61 | 0.14 -0.02 0.69 | 0.25 0.00 | 2.23 2.49", "Al2 | 0.00 0.23 -2.77 | -0.02 -0.06 0.14 | 0.01 0.00 | 2.48 2.48", "Al3 | -1.62 1.10 0.09 | -0.06 0.01 -0.02 | 0.03 0.00 | 2.48 2.48", "Al4 | 1.62 1.10 0.09 | 0.04 -0.17 0.05 | 0.03 0.00 | 2.48 2.49", "Al5 | 0.00 0.23 2.64 | 0.01 -0.05 -0.08 | 0.02 0.00 | 2.49 2.48", "N3 | -1.56 2.88 -0.55 | -0.01 0.01 -0.01 | 0.00 0.00 | -2.47 -2.48", "N4 | 1.56 2.88 -0.55 | -0.02 -0.08 0.01 | 0.00 0.00 | -2.47 -2.46", "Al6 | 1.60 -2.53 2.61 | -0.04 0.03 -0.07 | 0.01 0.00 | 2.49 2.48", "Al7 | -1.59 -2.53 2.61 | 0.02 0.03 -0.07 | 0.01 0.00 | 2.49 2.48", "N5 | 1.59 -2.52 -0.66 | -0.03 -0.06 0.03 | 0.04 0.00 | -2.49 -2.47", "N6 | 1.54 1.07 1.96 | 0.02 0.04 0.06 | 0.01 0.00 | -2.49 -2.47", "Al8 | 3.10 -1.61 0.03 | -0.07 0.05 0.02 | 0.01 0.00 | 2.49 2.49", "N7 | 3.10 0.18 -0.56 | 0.10 0.03 -0.07 | 0.00 0.00 | -2.49 -2.47", "N8 | 0.00 -1.63 -2.97 | 0.01 0.00 -0.12 | 0.00 0.00 | -2.51 -2.49"]}, "curves_in_HSE06": {"columns": "x | Q in u½Å | the cell's energy in eV above its own minimum, of H_i–H_i(+1) | of H_i–H_i(0). Brackets mark a point that the curve leaves out, as one charge's electrons are changing their state there or before it, and a dash one that wasn't obtained.", "points": ["-0.51 | -2.55 | 2.660 | 7.209", "-0.41 | -2.01 | 1.473 | 6.003", "-0.28 | -1.37 | 0.619 | 5.066", "-0.15 | -0.72 | 0.166 | 4.497", "0.00 | 0.00 | 0.000 | 4.168", "0.10 | 0.50 | 0.070 | 4.093", "0.20 | 0.99 | 0.239 | 4.066", "0.30 | 1.49 | 0.418 | 3.956", "0.40 | 1.98 | 0.542 | 3.631", "0.50 | 2.48 | 0.592 | 3.056", "0.60 | 2.97 | 0.567 | 2.304", "0.70 | 3.47 | 0.486 | 1.491", "0.80 | 3.96 | 0.387 | 0.748", "0.90 | 4.46 | 0.336 | 0.208", "1.00 | 4.95 | 0.428 | 0.000", "1.08 | 5.37 | 0.708 | 0.173", "1.15 | 5.72 | 1.150 | 0.619", "1.23 | 6.08 | 1.857 | 1.418", "1.30 | 6.45 | 2.878 | 2.618"]}, "host_crystal": {"primitive_cell_Å": ["3.1071 0.0000 0.0000", "-1.5536 2.6908 0.0000", "0.0000 0.0000 4.9789"], "supercell_matrix": [[-4, 0, 0], [1, -2, 2], [2, 5, 0]], "nearest_image_Å": 12.4, "means_over_directions_in_r²SCAN": {"optical_permittivity": 4.24, "static_permittivity": 8.23, "mean_longitudinal_optical_phonon_meV": 113}, "masses_of_one_band_and_valley_in_HSE06": {"electron": {"density_of_states": 0.3, "harmonic_mean": 0.3}, "hole": {"density_of_states": 1.6, "harmonic_mean": 0.64}}}, "notes_on_the_results": {"notes_with_values_in_HSE06_unless_they_name_another_method": ["This H_i–H_i(+1) lies 0.63 eV above the lowest that was found at that charge, and so is metastable. The level between the two charges' lowest states is at 0.83 eV from the valence band's edge.", "H_i–H_i(+1) is never the lowest charge (a negative U), by at least 1.46 eV: +2 and 0 are equal at 2.30 eV from the valence band's edge.", "This H_i–H_i(0) lies 0.77 eV above the lowest that was found at that charge, and so is metastable. The level between the two charges' lowest states is at 0.83 eV from the valence band's edge.", "In the search for starts this pair at +1 lay above its separated parts at every Fermi level, so there it isn't bound, and would last only while they can't move.", "In HSE06, DD-r²SCAN, HISS and r²SCAN the carrier moves to other atoms on the way to the conduction band, and the curves follow it. Its first orbital might give a lower barrier.", "In HSE06 the carrier moves to other atoms on the way to the valence band, and the curves follow it. Its first orbital might give a lower barrier.", "In HSE06, DD-r²SCAN, HISS and r²SCAN a curve has a hump between the minima, so the straight line is a poor path, and its barriers, phonon energies and cross-sections may be far off.", "In DD-r²SCAN and HISS the level stops moving along the line before it reaches the valence band. An excited state, which an extended curve may follow, or other motions could still take it there, so this doesn't show that holes are captured slowly.", "In DD-r²SCAN and HISS the carrier moves to other atoms on the way to the valence band, and the curves follow it. Its first orbital might still reach the band."]}, "run_times": ["HSE06 relaxation and search for lower electronic states in our DFT code, 4 runs (162 atoms): 15 to 23 s each on one H100.", "HSE06 in our DFT code: both charges' relaxations, the points of both curves, and the searches for lower electronic states (162 atoms): 236 s on one H100.", "HSE06 relaxation of the perfect supercell, and band edges in the primitive cell, in our DFT code (160 atoms): 16 s on one H200.", "HSE06 electron–phonon couplings with the band edges in our DFT code (162 atoms): 85 s on one H100.", "DD-r²SCAN in our DFT code: both charges' relaxations, the points of both curves, and the searches for lower electronic states (162 atoms): 232 s on one H100.", "DD-r²SCAN relaxation of the perfect supercell, and band edges in the primitive cell, in our DFT code (160 atoms): 17 s on one H200.", "HISS in our DFT code: both charges' relaxations, the points of both curves, and the searches for lower electronic states (162 atoms): 196 s on one H100.", "HISS relaxation of the perfect supercell, and band edges in the primitive cell, in our DFT code (160 atoms): 34 s on one H200.", "r²SCAN in our DFT code: both charges' relaxations, the points of both curves, and the searches for lower electronic states (162 atoms): 568 s on 32 vCPUs (Intel Xeon 6975P-C).", "r²SCAN relaxation of the perfect supercell, and band edges in the primitive cell, in our DFT code (160 atoms): 12 s on one H200."]}